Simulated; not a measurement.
{"formula": "MgCd7O8", "space_group": "P3m1", "property": "orbital make-up of the electronic states", "method": {"name": "r²SCAN, with Löwdin's projections of the states", "program": "our DFT code", "known_error": "In our tests on 61 crystals, our DFT code and VASP agreed within 0.05 eV on a centre and 1 point on a share nine times in ten, but another choice of orbitals often changes a share by 10 to 60% of itself, and typically moves a centre by 0.1 eV, or by 0.3 for an early metal's d and 0.7 for a metal's p."}, "notes": ["Our DFT code projects the states on free atoms' orbitals, made orthogonal by Löwdin's method, and our own script averages over energy, so counts and shares are approximate.", "A shell's centre is the mean energy of the middle 80% of its filled states, over all its element's atoms, and its marks are the means around their 10% and 90% points. Its count includes its share of the bonds, so a formally empty shell has one too.", "What a shell has below the lowest energy that is counted, as in the 2s bands of N, O and F, is left out, so its count can be short.", "In our tests against measurement (in arXiv:1505.05245 and arXiv:2007.11150), r²SCAN put the d states of Zn and Cd 1.6 to 3.2 eV too high.", "Energies are from the valence-band top, and states are counted down to −12 eV, or −17 for Cd 4d. A shell may have gaps between its marks, so its centre is a mean and needn't be a level. Weight in a distant band can pull a mark far out, and the centre too.", "The shares of the highest filled and the lowest empty state are means over any states that are degenerate with them. Those within 0.3 eV can differ, since a flatter band nearby can outweigh that state.", "The remaining notes are on the crystal's structure and ground state.", "The gap of an oxide of Zn, Cd, In or tetravalent Sn in r²SCAN is often half the real one."], "caution": "Some of these results are doubtful; see the notes after them.", "values": {"filled_shells": {"Cd 4d": {"electrons_per_atom": 9.9, "centre_eV": -6.44, "lower_mark_eV": -7.0, "upper_mark_eV": -4.9}, "O 2p": {"electrons_per_atom": 5.4, "centre_eV": -1.87, "lower_mark_eV": -5.2, "upper_mark_eV": -0.5}}, "shares_within_0.3_eV_of_the_valence_band_top_percent": {"O 2p": 85, "Cd 4d": 13, "the rest": 2}, "shares_within_0.3_eV_of_the_conduction_band_bottom_percent": {"O 2p": 18, "Cd 4d": 1, "the rest": 81}, "shares_of_the_highest_filled_state_percent": {"O 2p": 85, "Cd 4d": 14, "the rest": 1}, "shares_of_the_lowest_empty_state_percent": {"O 2p": 5, "the rest": 95}}, "structure": {"cell": {"a": 7.184, "c": 5.597}, "sites": [["Mg", "1a", 0, 0, 0], ["Cd", "1b", "1/3", "2/3", 0.4919], ["Cd", "3d", 0.5026, 0.4974, 0.9916], ["Cd", "3d", 0.8376, 0.1624, 0.498], ["O", "1a", 0, 0, 0.3512], ["O", "1b", "1/3", "2/3", 0.8873], ["O", "3d", 0.5019, 0.4981, 0.3877], ["O", "3d", 0.8464, 0.1536, 0.8947]], "relaxed_in": "r²SCAN", "starting_structure": "a calculated one, made by putting other elements into a structure from the Materials Project or the Crystallography Open Database and relaxing it with the learned potential PET-OMat"}, "ground_state": {"method": "r²SCAN", "program": "our DFT code", "energy_above_hull_meV_per_atom": 89, "magnetic_order": "none"}, "notes_on_the_results": {"notes": ["The rest of the states lies in shells that aren't named, such as most elements' outer s, or in no orbital, as between the atoms. At the conduction-band bottom it is so large that the named shells are a poor description. Most metals' empty p shells aren't projected on, so their neighbours' counts and shares take in part of that weight."]}, "run_times": {"this_property": ["Our DFT code, r²SCAN single point with density of states (16 atoms, 150 k-points, 810-point k-mesh for the density of states): 32 s on 16 vCPUs (AMD EPYC)."]}}